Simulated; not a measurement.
{"formula": "CuRh3O6", "space_group": "Cmmm", "property": "orbital make-up of the electronic states", "method": {"name": "r²SCAN+U (U = 3 eV on Cu), with Löwdin's projections of the states", "program": "our DFT code", "known_error": "In our tests on eleven compounds of Cr to Ni, VASP's U, which acts on other orbitals than our DFT code's, gave the d states 1 to 9 points more of the valence edge, in one made the lowest empty state another band's, and moved the d states' centre up by up to 0.4 eV and the anion's p down by up to 0.6 in the five where those were compared, while another choice of orbitals often changes a share by 10 to 60% of itself."}, "notes": ["Our DFT code projects the states on free atoms' orbitals, made orthogonal by Löwdin's method, and our own script averages over energy, so counts and shares are approximate.", "A shell's centre is the mean energy of the middle 80% of its filled states, over all its element's atoms, and its marks are the means around their 10% and 90% points. Its count includes its share of the bonds, so a formally empty shell has one too.", "What a shell has below the lowest energy that is counted, as in the 2s bands of N, O and F, is left out, so its count can be short.", "Energies are from the Fermi level, and states are counted down to −12 eV. A shell may have gaps between its marks, so its centre is a mean and needn't be a level. Weight in a distant band can pull a mark far out, and the centre too.", "The U lowers the filled states of the shell that it acts on and raises the empty ones, so these figures depend on its size.", "Densities of states are of both spins, and are converged to about 5%, except beside narrow peaks and in dips. Those at the Fermi level are averaged over about 0.1 eV, so beside a steep edge they take in its tail.", "The rest of the states lies in shells that aren't named, such as most elements' outer s, or in no orbital, as between the atoms. Most metals' empty p shells aren't projected on, so their neighbours' counts and shares take in part of that weight.", "The remaining notes are on the crystal's structure and ground state.", "r²SCAN+U can choose the wrong magnetic order, or give one to a crystal that really has none."], "caution": "The crystal's structure or ground state is in some doubt; see the notes after the results.", "values": {"filled_shells": {"Cu 3d": {"electrons_per_atom": 9.3, "centre_eV": -3.76, "lower_mark_eV": -5.8, "upper_mark_eV": -2.3}, "Rh 4d": {"electrons_per_atom": 7.2, "centre_eV": -2.9, "lower_mark_eV": -7.0, "upper_mark_eV": -0.5}, "O 2p": {"electrons_per_atom": 4.9, "centre_eV": -4.46, "lower_mark_eV": -7.2, "upper_mark_eV": -1.1}}, "states_at_the_fermi_level_per_eV_per_atom": 0.43, "mean_states_per_eV_per_atom_in_ranges_from_the_fermi_level": {"−1.5 to 0 eV": 0.91, "−0.3 to 0 eV": 0.56, "0 to 0.3 eV": 0.29, "0 to 1.5 eV": 0.27}, "shares_at_the_fermi_level_percent": {"Rh 4d": 58, "O 2p": 38, "the rest": 4}, "states_at_the_fermi_level_per_eV_per_atom_of_its_element": {"Cu 3d": 0.021, "Rh 4d": 0.83, "O 2p": 0.27}}, "structure": {"cell": {"a": 7.229, "b": 9.929, "c": 3.031}, "sites": [["Cu", "2a", 0, 0, 0], ["Rh", "2b", 0.5, 0, 0], ["Rh", "4f", 0.25, 0.25, 0.5], ["O", "4j", 0, 0.1409, 0.5], ["O", "8p", 0.1823, 0.3633, 0]], "relaxed_in": "r²SCAN+U (U = 3 eV on Cu)", "starting_structure": "a calculated one from the Open Quantum Materials Database"}, "ground_state": {"method": "r²SCAN+U", "program": "our DFT code", "energy_above_hull_meV_per_atom": 71, "magnetic_order": "antiferromagnetic", "kind_of_order_is_decided_in_this_method": false}, "notes_on_the_results": {"notes": ["Within 1.5 eV of the Fermi level the density of states, per eV and atom and averaged over about 0.1 eV, is highest (1.34) at −1.45 eV. It stays above half of that from −1.68 to −0.28 eV, which reaches beyond those 1.5 eV. Within 1.5 eV of the Fermi level it is lowest (0.069) at the upper end of that range.", "The remaining notes are on the crystal's structure and ground state.", "The magnetic order is undecided, since the lowest states are too close to rank with confidence.", "The electrons with a U may settle in several states, and this is the lowest that a search found in this cell.", "The crystal comes out as a metal with its U, which suits insulators: a U favours moments, and an order of charges or orbitals that would open a gap can be missed."]}, "run_times": {"this_property": ["Our DFT code, r²SCAN+U single point with density of states (20 atoms, 8×8×8 k-mesh, 14×14×14 k-mesh for the density of states, spin-polarised): 3.8 min on 16 vCPUs (AMD EPYC)."]}}